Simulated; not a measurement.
{"series": "ZrSe₂ on one layer, parallel, on a common lattice", "what_changes": "the lower layer", "about": "These values are gathered from the members' own records, and the series may have further members that aren't given here. A pair of members is compared in the methods that have both. The methods disagree on it if two put it in opposite orders, each by more than any stated margin, and it's otherwise too close to tell if one is within that margin. Signs are counted likewise. A percentage is null where the mean size is within the margin. Agreement between methods doesn't show that they're right.", "quantities": [{"quantity": "the barrier to sliding out of the lower hollow, in meV per cell"}, {"quantity": "the binding energy, in meV/Å²"}, {"quantity": "the spacing in the lower hollow, in Å", "methods_and_checks": ["Plane-wave PAW DFT in VASP, for free-standing layers with static nuclei, each in its method's own structure. Any values in HSE06 or the RPA are instead single points on the r²SCAN+rVV10 structures. Each layer's type of structure is assumed, and it may never have been made in that form. r²SCAN+rVV10's steps are 10% off measured ones in bilayers and 20% in thicker stacks, for BN and dichalcogenides. It puts MoS₂'s above those of WS₂, MoSe₂ and WSe₂, where the one study of all four puts it lowest. Barriers, binding energies and gaps weren't checked against measurements, and the one wall's width that was is 51% too large. "], "members": [{"member": "GaSe", "r²SCAN+rVV10": 3.185, "LDA": 2.95}, {"member": "ZrSe₂", "note": "In LDA and rev-vdW-DF2 with spin–orbit coupling a gap is under 0.15 eV, or closed. So small a gap is rough, since the k-mesh and the smearing can move it by a few hundredths of an eV or more. Its own record lists a doubt.", "r²SCAN+rVV10": 3.076, "LDA": 2.8}], "agreement": {"margin": 0.005, "all methods": {"on_each_member's_sign": {"agree": 2, "disagree": 0}, "on_each_pair's_order": {"agree": 1, "disagree": 0}}, "LDA against r²SCAN+rVV10": {"on_each_member's_sign": {"agree": 2, "disagree": 0}, "on_each_pair's_order": {"agree": 1, "disagree": 0}, "mean_difference": -0.256, "mean_absolute_difference_as_percent_of_the_mean_size": 8.2, "mean_absolute_difference_in_changes_between_members_as_percent_of_their_mean_size": 37.6}}}, {"quantity": "the gap in the hollow that is lower in r²SCAN+rVV10, in eV", "methods_and_checks": ["Plane-wave PAW DFT in VASP, for free-standing layers with static nuclei, each in its method's own structure. Any values in HSE06 or the RPA are instead single points on the r²SCAN+rVV10 structures. Each layer's type of structure is assumed, and it may never have been made in that form. r²SCAN+rVV10's steps are 10% off measured ones in bilayers and 20% in thicker stacks, for BN and dichalcogenides. It puts MoS₂'s above those of WS₂, MoSe₂ and WSe₂, where the one study of all four puts it lowest. Barriers, binding energies and gaps weren't checked against measurements, and the one wall's width that was is 51% too large. "], "members": [{"member": "GaSe", "r²SCAN+rVV10": 0.755, "LDA": 0.23, "HSE06": 1.107}, {"member": "ZrSe₂", "note": "In LDA and rev-vdW-DF2 with spin–orbit coupling a gap is under 0.15 eV, or closed. So small a gap is rough, since the k-mesh and the smearing can move it by a few hundredths of an eV or more. Its own record lists a doubt.", "r²SCAN+rVV10": 0.758, "LDA": 0.14, "HSE06": 1.115}]}]}